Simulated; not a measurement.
{"formula": "Sr2YAg5S6", "space_group": "C2/m", "property": "point defect", "of": {"defect": "Y on Sr's site"}, "method": {"name": "r²SCAN supercell at one k-point, searched from several starting structures in PBEsol, corrected for its size, and set against HSE06's band edges", "program": "VASP 6.6.1, with our DFT code for the band edges and the permittivity, and pydefect 0.10.1 for the correction"}, "notes": ["Charges from +1 to −1 were calculated, in a supercell of 70 atoms whose images lie 11.2 Å apart. There, at one mean-value k-point, away from Γ, VASP relaxed ten defect structures with PBEsol, and then, with r²SCAN, the best at each charge that the defect held. A relaxation stops, often at its first step in the second functional, once it is predicted to gain under 4 meV more in the first or 8 meV in the second, and that gain is counted. One that runs out of steps may have up to 50 meV left. The size correction (after Kumagai and Oba) uses a static permittivity of 13.9 to 15.1 by axis.", "Only the nearest neighbours are listed, so longer bonds may be left out.", "The remaining notes are on the crystal's structure and ground state.", "r²SCAN puts Cu's and Ag's filled d levels too high, so such a compound's gap is typically 0.6 to 1.1 eV too narrow, and can close."], "caution": "Some of these results are doubtful; see the notes after them.", "values": {"host_band_gap_eV": 2.29, "stable_charges": [1, 0], "further_charges_may_be_stable": true, "transition_levels": [{"charges": "+1/0", "above_valence_band_eV": 2.26, "below_conduction_band_eV": 0.03, "kind": "shallow donor"}], "formation_energy_with_fermi_level_at_valence_band_top_eV": {"+1": -0.14, "0": 2.12}, "formation_energy_with_fermi_level_in_mid_gap_eV": 1.0, "growth_for_these_energies": {"favours_the_defect": "most", "chemical_potentials_from_elements_at_0_K_eV": {"Y": -5.57, "Sr": -4.59}, "in_equilibrium_with": ["elemental Ag", "solid Ag₂S from the Materials Project", "solid SrY₂S₄ from the Materials Project"]}, "opposite_growth": {"chemical_potentials_from_elements_at_0_K_eV": {"Y": -6.16, "Sr": -4.89}, "in_equilibrium_with": ["solid Ag₂S from the Materials Project", "solid SrS from the Materials Project", "solid AgS₂ (structure by analogy)"], "adds_to_formation_energy_eV": 0.28}}, "structure": {"cell": {"a": 13.724, "b": 4.048, "c": 11.226, "beta": 96.6}, "sites": [["Ag", "2a", 0, 0, 0], ["Ag", "4i", 0.0122, 0, 0.2509], ["Ag", "4i", 0.3479, 0, 0.0415], ["Sr", "4i", 0.2568, 0, 0.6953], ["Y", "2d", 0, 0.5, 0.5], ["S", "4i", 0.1289, 0, 0.4504], ["S", "4i", 0.1579, 0, 0.1135], ["S", "4i", 0.3998, 0, 0.271]], "relaxed_in": "r²SCAN", "starting_structure": "a calculated one, made by putting other elements into a structure from the Materials Project or the Crystallography Open Database and relaxing it with the learned potential PET-OMat"}, "ground_state": {"method": "r²SCAN", "program": "our DFT code", "energy_above_hull_meV_per_atom": 0, "magnetic_order": "none"}, "notes_on_the_results": {"notes": ["Aligned by the mean electrostatic potential, HSE06's valence-band top lies 0.48 eV below r²SCAN's, and its conduction-band bottom 0.14 eV above r²SCAN's, whose gap is 1.67 eV with the supercell's settings. Unless it is said below, a deep level stays put while those edges move, so its depth changes by that edge's shift.", "The level (+1/0) is shallow: no deeper state of its electron was found by a search that began in PBEsol, and a hydrogen-like model with a calculated band mass of 0.45 free-electron masses binds it by roughly 0.029 eV.", "At a charge of +1, it has 7 S at 2.83 to 2.99 Å, where Sr had 7 S at 3.01 to 3.13 Å.", "At a charge of −1 the extra electrons spread widely from each of the search's usual starting structures that settled in PBEsol, whose conduction band lies too low. So four distorted starting structures were relaxed again at a k-point where that band lies 0.21 eV higher. The lowest structure that kept those electrons localised gave no such state back at the usual k-point, with its atoms held. A DX centre isn't ruled out.", "With the Fermi level less than 0.14 eV above the valence-band top its energy is below zero, so it would form until it had pushed the Fermi level back."], "on_the_method": {"known_error": "This sort of defect wasn't checked systematically, but donors' levels deeper than 0.1 eV were 0.4 eV from measured ones on average, and anion vacancies' 0.6 eV; formation energies were 0.5 eV off for Schottky and Frenkel pairs, nearly all in halides, and a like calculation of neutral oxygen vacancies was 0.8 eV off."}}, "run_times": {"this_property": ["Our DFT code, r²SCAN single point (14 atoms, 36 k-points): 16 s on 4 vCPUs (Intel Xeon Platinum 8488C).", "Our DFT code, HSE06 single point with band energies (14 atoms, 36 k-points, bands at 2 k-points): 69 s on 16 vCPUs (AMD EPYC).", "Our DFT code, r²SCAN single point with band energies (14 atoms, 96 k-points, bands at 4 k-points): 42 s on 4 vCPUs (Intel Xeon).", "Our DFT code, r²SCAN DFPT Γ-point phonons, permittivity and Born charges with their ground state (14 atoms, 60 k-points, further k-points of its own for the field's response): 82 s on 16 vCPUs (AMD EPYC).", "pydefect, finite-size charge corrections, 10 runs: 2 to 3 s each on 4 vCPUs (AMD EPYC), summing to 23 s.", "Its runs, timed or not, include those on the perfect crystal, and any on an element, but not those behind its hull of competing phases."]}}